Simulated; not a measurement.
{"formula": "ZrNb2Ga2", "space_group": "P4/mbm", "property": "optical response and colour of a metal", "method": {"name": "r²SCAN", "program": "dft", "known_error": "In our tests on 21 metals, its reflectance near 633 nm missed the measured one by 4 percentage points in the median, but by 19 to 28 in copper, TiN and AuAl₂, and in an earlier test by 38 in VN."}, "notes": ["The spectrum is that of independent particles, without local fields or spin–orbit coupling. The free electrons' damping isn't calculated, but taken as 0.1 eV. The transitions between bands are smeared by 0.1 eV, and their lifetimes, which would smooth peaks and dips, are left out.", "A reflectance is a flat surface's at normal incidence, and the colour is that of its mirror reflection in daylight. They and ε are means over polarisations. The film is free-standing and has that mean ε, and the sunlight is AM1.5G. The sphere is far smaller than the wavelength, and a value for a range is a mean over photon energy.", "The lowest plasmon is taken as the first energy at which ε₁ rises through zero with an ε₂ under 2, or under 5 if that zero is sharp. The strongest peak of energy loss can lie far higher. Over 8 eV ε₁ often grazes zero, so the plasmon can be many eV wide, and another zero could have counted. Its energy hasn't been tested against measurement."], "structure": {"cell": {"a": 7.103, "c": 3.497}, "sites": [["Zr", "2a", 0, 0, 0], ["Nb", "4h", 0.1748, 0.6748, 0.5], ["Ga", "4g", 0.3765, 0.8765, 0]], "relaxed_in": "r²SCAN", "starting_structure": "a calculated one from the Open Quantum Materials Database"}, "values": {"unscreened_plasma_energy_of_free_electrons_eV": 4.15, "least_unscreened_plasma_energy_over_polarisations_eV": 3.3, "polarisation_of_plasmon_and_onset": "along c", "lowest_plasmon_eV": 18.39, "interband_onset_eV": null, "reflectance_percent": {"450 nm": 47, "550 nm": 47, "633 nm": 48, "650 nm": 49}, "permittivity_at_633_nm": {"ε1": 4.3, "ε2": 18}, "interband_ε2": {"0.5 eV": 34, "0.75 eV": 28, "1 eV": 25, "1.25 eV": 25, "1.5 eV": 19, "2 eV": 17, "3 eV": 16, "5 eV": 10}, "colour_CIELAB": {"L*": 74, "a*": 0, "b*": 1, "C*": 1}, "sunlight_absorbed_by_an_opaque_piece_percent": 47, "daylight_through_a_10_nm_film_percent": 26, "width_of_hyperbolic_range_eV": 0.0, "absorption_of_a_small_sphere_in_water_um2_per_um3": {"400 to 700 nm": 13, "700 to 1350 nm": 6.1}, "mean_interband_ε2_from_800_to_2500_nm": 25}, "ground_state": {"method": "r²SCAN", "program": "dft", "energy_above_hull_meV_per_atom": 51, "magnetic_order": "none"}, "notes_on_the_results": {"notes": ["The free electrons' plasma energy is 4.15 eV (3.3 across c and 5.5 along c). The plasmon is given for light polarised along c, where the crystal conducts best. That polarisation's ε₁ first rises through zero at 1.66 eV, but with an ε₂ of 15 that is too damped to count as a plasmon. The lowest zero that is sharp, or has little loss, is the plasmon at 18.39 eV.", "For light polarised along c, the ε₂ of the transitions between bands is already over 1 at 0.3 eV, the lowest energy that is looked at, so no onset is given. A clear window, in which it stays under 1 just above the plasmon, is looked for only where the plasmon lies under 5 eV.", "At 633 nm, depending on the polarisation, it reflects 51% across c and 42% along c, a contrast of 8 points by the unrounded values.", "The absorption of a small sphere of it in water has no strong, clear peak between 0.5 and 5 eV, but rises to 49 μm² per μm³ by 5 eV. The sphere's plasmon needs ε₁ near −3.5 and a small ε₂.", "From 0.64 eV to 1.66 eV, ε₁ is negative for one polarisation and positive for another, and that is the widest of several such stretches. But to count as hyperbolic it has to be larger in size than ε₂ in both, and no such range is 0.05 eV wide. Within that stretch it comes nearest at 1.12 eV, where ε is 7.0 + 30i across c and −9.0 + 20i along c."]}, "run_times": {"this_property": ["r²SCAN single point with independent-particle optics (10 atoms, 350 k-points, 175-point k-mesh for the optics, 149 bands, k·p interpolation between the k-points): 1.7 min on 4 vCPUs (AMD EPYC)."]}}